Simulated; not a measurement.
{"formula": "Ti2TaMo", "space_group": "F-43m", "property": "optical response and colour of a metal", "method": {"name": "r²SCAN", "program": "dft", "known_error": "In our tests on 21 metals, its reflectance near 633 nm missed the measured one by 4 percentage points in the median, but by 19 to 28 in copper, TiN and AuAl₂, and in an earlier test by 38 in VN."}, "notes": ["The spectrum is that of independent particles, without local fields or spin–orbit coupling. The free electrons' damping isn't calculated, but taken as 0.1 eV. The transitions between bands are smeared by 0.1 eV, and their lifetimes, which would smooth peaks and dips, are left out.", "A reflectance is a flat surface's at normal incidence, and the colour is that of its mirror reflection in daylight. They and ε are means over polarisations. The film is free-standing and has that mean ε, and the sunlight is AM1.5G. The sphere is far smaller than the wavelength, and a value for a range is a mean over photon energy.", "These are the figures of the magnetic order that is given, and can change much with that order. The plasma energy and colour can be far off if the moments are false.", "The lowest plasmon is taken as the first energy at which ε₁ rises through zero with an ε₂ under 2, or under 5 if that zero is sharp. The strongest peak of energy loss can lie far higher. Over 8 eV ε₁ often grazes zero, so the plasmon can be many eV wide, and another zero could have counted. Its energy hasn't been tested against measurement.", "The remaining notes are on the crystal's structure and ground state.", "r²SCAN can give a metal moments that are too large, or that the real one lacks, and can choose the wrong order."], "values": {"unscreened_plasma_energy_of_free_electrons_eV": 6.16, "lowest_plasmon_eV": 10.16, "interband_onset_eV": null, "reflectance_percent": {"450 nm": 47, "550 nm": 51, "633 nm": 54, "650 nm": 55}, "permittivity_at_633_nm": {"ε1": -0.83, "ε2": 19}, "interband_ε2": {"0.5 eV": 43, "0.75 eV": 33, "1 eV": 23, "1.25 eV": 25, "1.5 eV": 22, "2 eV": 19, "3 eV": 17, "5 eV": 15}, "plasmonic_quality_−ε1/ε2_at_633_nm": 0.04, "colour_CIELAB": {"L*": 77, "a*": 1, "b*": 4, "C*": 4}, "sunlight_absorbed_by_an_opaque_piece_percent": 40, "daylight_through_a_10_nm_film_percent": 24, "absorption_of_a_small_sphere_in_water_um2_per_um3": {"400 to 700 nm": 14, "700 to 1350 nm": 5.6}, "mean_interband_ε2_from_800_to_2500_nm": 29}, "structure": {"cell": {"a": 6.46}, "sites": [["Ti", "4a", 0, 0, 0], ["Ti", "4c", 0.25, 0.25, 0.25], ["Ta", "4b", 0.5, 0.5, 0.5], ["Mo", "4d", 0.75, 0.75, 0.75]], "relaxed_in": "r²SCAN", "starting_structure": "a calculated one from the Open Quantum Materials Database"}, "ground_state": {"method": "r²SCAN", "program": "dft", "energy_above_hull_meV_per_atom": 56, "magnetic_order": "ferromagnetic"}, "notes_on_the_results": {"notes": ["The mean ε₁ first rises through zero at 2.08 eV, but with an ε₂ of 18 that is too damped to count as a plasmon. The lowest zero that is sharp, or has little loss, is the plasmon at 10.16 eV.", "Up to 8 eV, the mean ε₂ of the transitions between bands has a local peak of 24 at 4.1 eV. It is already over 1 at 0.3 eV, the lowest energy that is looked at, so no onset is given. A clear window, in which it stays under 1 just above the plasmon, is looked for only where the plasmon lies under 5 eV.", "Between 0.5 and 5 eV, a small sphere of it in water absorbs with its most prominent peak at 3.56 eV, where its cross-section for each volume is 20 μm² per μm³ and ε is 3.3 + 16i. By 5 eV that cross-section has risen further, to 30. The sphere's plasmon needs ε₁ near −3.5 and a small ε₂.", "The remaining notes are on the crystal's structure and ground state.", "Another structure of this formula, one from Alexandria in space group Immm, lies 38 meV per atom below the crystal."]}, "run_times": {"this_property": ["r²SCAN single point with independent-particle optics (4 atoms, 15×15×15 k-mesh, 69 bands, k·p interpolation between the k-points, spin-polarised): 71 s on 4 vCPUs (AMD EPYC)."]}}